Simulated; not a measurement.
{"series": "CH3CH(CH3)NCHCH3*, on the clean faces of conductors", "what_changes": "the face", "about": "These values are gathered from the members' own records, and the series may have further members that aren't given here. A pair of members is compared in the methods that have both. The methods disagree on it if two put it in opposite orders, each by more than any stated margin, and it's otherwise too close to tell if one is within that margin. Signs are counted likewise. A percentage is null where the mean size is within the margin. Agreement between methods doesn't show that they're right.", "quantities": [{"quantity": "the energy of CH3CH(CH3)NCHCH3(g) → CH3CH(CH3)NCHCH3*, in eV", "methods_and_checks": ["Plane-wave PAW DFT. rev-vdW-DF2 made the structures and vibrations, from starts that learned potentials proposed, and r²SCAN+rVV10, optB88-vdW and RPBE are single points on those structures. optB88-vdW is close kin to rev-vdW-DF2, so their agreement shows little, and RPBE has no dispersion, so it binds large fragments too weakly. A star marks what is adsorbed. Each fragment is alone in its cell on a clean face, where a film that grows is crowded and rough. Energies are electronic, with no zero-point energy unless they say so. Against 9 binding energies of H, O and small molecules on Ru, Rh and Ir, derived from measurements, the mean absolute error was 0.33 eV (29% of the mean size) in rev-vdW-DF2, 0.49 (43%) in r²SCAN+rVV10, 0.33 (29%) in optB88-vdW and 0.29 (25%) in RPBE. In rev-vdW-DF2, all of them were too strong. RPBE's error is mostly that of NH₃ and two alkanes, which it binds too weakly or not at all. In rev-vdW-DF2, 7 differences between them of over 0.2 eV (0.61 on average) were 25% off, and 100% had the right sign. So rev-vdW-DF2 missed our pass mark (0.2 eV and 25%, with differences under 50% off and 85% right in sign). Trends between faces are barely tested. No measured case had a halogen, a precursor or a large ligand, or was on Mo or a compound."], "members": [{"member": "CoSi₂(110)", "rev-vdW-DF2": -1.69, "r²SCAN+rVV10": -1.88, "optB88-vdW": -1.84, "RPBE": -0.44}, {"member": "CoSi₂(111)", "rev-vdW-DF2": -1.26, "r²SCAN+rVV10": -1.5, "optB88-vdW": -1.28, "RPBE": 0.18}, {"member": "NiAl(100)", "rev-vdW-DF2": -2.43, "r²SCAN+rVV10": -2.6, "optB88-vdW": -2.54, "RPBE": -1.11}, {"member": "NiAl(110)", "rev-vdW-DF2": -1.0, "r²SCAN+rVV10": -1.11, "optB88-vdW": -1.1, "RPBE": -0.02}, {"member": "NiSi(010)", "rev-vdW-DF2": -2.2, "r²SCAN+rVV10": -2.57, "optB88-vdW": -2.23, "RPBE": -0.8}, {"member": "NiSi(111)", "rev-vdW-DF2": -2.19, "r²SCAN+rVV10": -2.48, "optB88-vdW": -2.22, "RPBE": -0.74}, {"member": "Ni₂Al₃(10-11)", "rev-vdW-DF2": -2.25, "r²SCAN+rVV10": -2.36, "optB88-vdW": -2.36, "RPBE": -1.06}, {"member": "η₂-CuAl(001)", "rev-vdW-DF2": -1.75, "r²SCAN+rVV10": -1.73, "optB88-vdW": -1.93, "RPBE": -0.47}, {"member": "θ-CuAl₂(001)", "rev-vdW-DF2": -2.15, "r²SCAN+rVV10": -2.39, "optB88-vdW": -2.25, "RPBE": -0.86}, {"member": "θ-CuAl₂(101)", "rev-vdW-DF2": -1.29, "r²SCAN+rVV10": -1.43, "optB88-vdW": -1.41, "RPBE": -0.01}], "agreement": {"margin": 0.05, "all methods but RPBE": {"on_each_member's_sign": {"agree": 10, "disagree": 0}, "on_each_pair's_order": {"agree": 36, "disagree": 4, "too_close_to_tell": 5}}, "all methods": {"on_each_member's_sign": {"agree": 7, "disagree": 1, "too_close_to_tell": 2}, "on_each_pair's_order": {"agree": 33, "disagree": 7, "too_close_to_tell": 5}}, "r²SCAN+rVV10 against rev-vdW-DF2": {"on_each_member's_sign": {"agree": 10, "disagree": 0}, "on_each_pair's_order": {"agree": 36, "disagree": 2, "too_close_to_tell": 7}, "mean_difference": -0.184, "mean_absolute_difference_as_percent_of_the_mean_size": 10.3, "mean_absolute_difference_in_changes_between_members_as_percent_of_their_mean_size": 21.9}, "optB88-vdW against rev-vdW-DF2": {"on_each_member's_sign": {"agree": 10, "disagree": 0}, "on_each_pair's_order": {"agree": 40, "disagree": 0, "too_close_to_tell": 5}, "mean_difference": -0.095, "mean_absolute_difference_as_percent_of_the_mean_size": 5.2, "mean_absolute_difference_in_changes_between_members_as_percent_of_their_mean_size": 10.6}, "RPBE against rev-vdW-DF2": {"on_each_member's_sign": {"agree": 7, "disagree": 1, "too_close_to_tell": 2}, "on_each_pair's_order": {"agree": 36, "disagree": 1, "too_close_to_tell": 8}, "mean_difference": 1.29, "mean_absolute_difference_as_percent_of_the_mean_size": 70.7, "mean_absolute_difference_in_changes_between_members_as_percent_of_their_mean_size": 26.1}}}]}